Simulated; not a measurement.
{"formula": "Hf3NbZn2", "space_group": "P4/mmm", "property": "plasma frequency and Fermi velocity", "method": {"name": "r²SCAN", "program": "The DFT code and BoltzTraP2 26.3.1", "known_error": "In our tests on 28 metals, its plasma frequencies missed the measured ones by 13% in the median and were mostly too high, most of all in the magnets Fe and FeSn, at 1.7 and 2.6 times the measured."}, "notes": ["BoltzTraP2 interpolated the bands from 180 irreducible k-points. The sums over the Fermi surface are at 300 K, without spin–orbit coupling. The plasma frequency is Drude's, unscreened. All electrons are taken to have one mean free path λ, which isn't calculated. Correlations that make electrons heavier are left out."], "values": {"plasma_frequency_eV": 4.38, "rms_fermi_velocity_1e5_m_per_s": 3.84, "resistivity_times_mean_free_path_1e-16_ohm_m2": 10.7, "lowest_plasma_frequency_eV": 2.2, "highest_plasma_frequency_eV": 5.14, "resistivity_times_mean_free_path_along_best_axis_1e-16_ohm_m2": 7.98, "resistivity_times_mean_free_path_along_worst_axis_1e-16_ohm_m2": 33.2}, "structure": {"cell": {"a": 3.341, "c": 10.005}, "sites": [["Hf", "1a", 0, 0, 0], ["Hf", "2g", 0, 0, 0.3295], ["Nb", "1d", 0.5, 0.5, 0.5], ["Zn", "2h", 0.5, 0.5, 0.1639]], "relaxed_in": "r²SCAN", "starting_structure": "a calculated one from the Alexandria database"}, "ground_state": {"method": "r²SCAN", "program": "dft", "energy_above_hull_meV_per_atom": 50, "magnetic_order": "none"}, "notes_on_the_results": {"notes": ["The plasma frequency is 5.14 eV in the ab plane and 2.20 along c, with a root mean square of 4.38. On their own k-mesh, these sums have 0.93 states per eV and atom at the Fermi level.", "The resistivity times λ is 7.98 × 10⁻¹⁶ Ω m² in the ab plane and 33.2 along c, with a harmonic mean of 10.7."]}, "run_times": {"this_property": ["r²SCAN single point with band energies, 2 runs (6 atoms, 392 k-points): 16 s (bands at 84 k-points) and 22 s (bands at 180 k-points) on 4 vCPUs (AMD EPYC).", "r²SCAN single point with band energies (6 atoms, 392 k-points, bands at 320 k-points): 13 s on 16 vCPUs (AMD EPYC).", "BoltzTraP2, band interpolation and Boltzmann transport, 2 runs (6 atoms, 7 bands): 4 s (84 irreducible k-points) and 5 s (180 irreducible k-points) on 4 vCPUs.", "Together these used 6.6 vCPU-minutes."]}}